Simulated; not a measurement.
{"formula": "Ba2CuRhO6", "space_group": "C2/m", "property": "orbital make-up of the electronic states", "method": {"name": "r²SCAN, with Löwdin's projections of the states", "program": "our DFT code", "known_error": "In our tests on 61 crystals, our DFT code and VASP agreed within 0.05 eV on a centre and 1 point on a share nine times in ten, but another choice of orbitals often changes a share by 10 to 60% of itself, and typically moves a centre by 0.1 eV, or by 0.3 for an early metal's d and 0.7 for a metal's p."}, "notes": ["Our DFT code projects the states on free atoms' orbitals, made orthogonal by Löwdin's method, and our own script averages over energy, so counts and shares are approximate.", "A shell's centre is the mean energy of the middle 80% of its filled states, over all its element's atoms, and its marks are the means around their 10% and 90% points. Its count includes its share of the bonds, so a formally empty shell has one too.", "What a shell has below the lowest energy that is counted, as in the 2s bands of N, O and F, is left out, so its count can be short.", "Energies are from the Fermi level, and states are counted down to −12 eV, or −17 for Ba 5p. A shell may have gaps between its marks, so its centre is a mean and needn't be a level. Weight in a distant band can pull a mark far out, and the centre too.", "Densities of states are of both spins, and are converged to about 5%, except beside narrow peaks and in dips. Those at the Fermi level are averaged over about 0.1 eV, so beside a steep edge they take in its tail.", "The rest of the states lies in shells that aren't named, such as most elements' outer s, or in no orbital, as between the atoms. Most metals' empty p shells aren't projected on, so their neighbours' counts and shares take in part of that weight.", "The empty d shell of Ba is projected on for the shares, and not for the counts.", "The d shell of Ba is wide enough to take in part of the neighbours' states, so its weight at the Fermi level can be too high.", "These states are calculated without spin–orbit coupling, which would split Ba 5p.", "The remaining notes are on the crystal's structure and ground state.", "Without a U, r²SCAN can turn an insulating oxide or halide with moments into a metal.", "r²SCAN can give a metal moments that are too large, or that the real one lacks, and can choose the wrong order."], "caution": "The crystal's structure or ground state is in some doubt; see the notes after the results.", "values": {"filled_shells": {"Ba 5p": {"electrons_per_atom": 5.9, "centre_eV": -11.05, "lower_mark_eV": -11.4, "upper_mark_eV": -9.8}, "Cu 3d": {"electrons_per_atom": 9.0, "centre_eV": -3.43, "lower_mark_eV": -5.4, "upper_mark_eV": -1.3}, "Rh 4d": {"electrons_per_atom": 6.7, "centre_eV": -4.6, "lower_mark_eV": -6.6, "upper_mark_eV": -0.8}, "O 2p": {"electrons_per_atom": 5.0, "centre_eV": -2.82, "lower_mark_eV": -5.8, "upper_mark_eV": -0.9}}, "states_at_the_fermi_level_per_eV_per_atom": 0.33, "mean_states_per_eV_per_atom_in_ranges_from_the_fermi_level": {"−1.5 to 0 eV": 0.73, "−0.3 to 0 eV": 0.31, "0 to 0.3 eV": 0.37, "0 to 1.5 eV": 0.27}, "shares_at_the_fermi_level_percent": {"O 2p": 47, "Rh 4d": 28, "Cu 3d": 18, "Ba 5d": 3, "the rest": 4}, "states_at_the_fermi_level_per_eV_per_atom_of_its_element": {"Ba 5d": 0.053, "Cu 3d": 0.6, "Rh 4d": 0.93, "O 2p": 0.26}}, "structure": {"cell": {"a": 9.92, "b": 5.727, "c": 9.987, "beta": 109.16}, "sites": [["Ba", "4i", 0.124, 0, 0.3798], ["Ba", "4i", 0.2906, 0, 0.8612], ["Cu", "4i", 0.4058, 0, 0.2239], ["Rh", "2a", 0, 0, 0], ["Rh", "2d", 0, 0.5, 0.5], ["O", "4i", 0.1935, 0, 0.1365], ["O", "4i", 0.3938, 0, 0.6357], ["O", "8j", 0.0572, 0.2422, 0.8912], ["O", "8j", 0.121, 0.2686, 0.6245]], "relaxed_in": "r²SCAN", "starting_structure": "a calculated one from the Alexandria database"}, "ground_state": {"method": "r²SCAN", "program": "our DFT code", "energy_above_hull_meV_per_atom": 32, "magnetic_order": "ferromagnetic", "kind_of_order_is_decided_in_this_method": false}, "notes_on_the_results": {"notes": ["Within 1.5 eV of the Fermi level the density of states, per eV and atom and averaged over about 0.1 eV, is highest (1.41) at −1.40 eV. It stays above half of that from −2.53 to −1.02 eV, which reaches beyond those 1.5 eV. Within 1.5 eV of the Fermi level it is lowest (0.000) at the upper end of that range.", "The remaining notes are on the crystal's structure and ground state.", "The crystal's relaxation began in space group R-3m with 20 atoms in the primitive cell, and didn't keep that symmetry.", "The magnetic order is undecided, since the lowest states are too close to rank with confidence.", "The ground state leaves out spin–orbit coupling, which is strong on Rh, and can change or remove the moments, and with them the order and any gap."]}, "run_times": {"this_property": ["Our DFT code, r²SCAN single point with density of states, 2 runs (80 atoms, 48 k-points, 294-point k-mesh for the density of states, spin-polarised): 22 to 25 min each on 16 vCPUs (AMD EPYC).", "Of these, the runs added for the analysis of the shells (methods run: r²SCAN) used 5.8 vCPU-hours.", "Of these, the runs added for the analysis of the Fermi level (methods run: r²SCAN) used 6.8 vCPU-hours.", "A calculation may also rest on runs that weren't added for it."]}}